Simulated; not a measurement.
{"step": "SiHCH3* → CH3* + SiH*", "face": "C54-TiSi₂(111)", "about": "Part of a network of reactions for the thermal atomic layer deposition of TiSi2 on itself. The slab was cut from the crystal at rev-vdW-DF2's lattice (a = 4.805, b = 8.267, c = 8.541 Å), and is 6.9 Å thick, with its lowest 42% of atoms held and Si outermost. In rev-vdW-DF2 it had the lowest surface energy of 26 endings of 9 low-index faces that aren't polar, each in its smallest cell, at chemical potentials midway between those of the film's equilibria with its two neighbouring solids. In rev-vdW-DF2's tests of this slab with Cl, CO and an adatom, a finer k-mesh than the energies' moved an energy of adsorption by up to 0.01 eV (1.1%), a wider cell (where the site was the same) by 0.006 eV (0.5%), and more held layers by 0.04 eV (3.5%), where the percentages are of those energies' mean size. The film is taken to be this form of the crystal, though it may grow in another, or be amorphous.", "method": "Plane-wave PAW DFT in our DFT code. rev-vdW-DF2 made the structures and vibrations, from starts that learned potentials proposed, and r²SCAN+rVV10, optB88-vdW and RPBE are single points on those structures. optB88-vdW is close kin to rev-vdW-DF2, so their agreement shows little, and RPBE has no dispersion, so it binds large fragments too weakly. A star marks what is adsorbed. Each fragment is alone in its cell on a clean face, where a film that grows is crowded and rough. Energies are electronic, with no zero-point energy unless they say so. The slab is Ti24Si48, with its lowest 30 atoms held, in a cell of 1.36 nm² by 22.5 Å, with a dipole correction. Its k-mesh is 2×2 shifted for structures and 3×3 for energies, which are extrapolated from a Gaussian smearing of 0.2 eV. Each energy had a search for lower electronic states. rev-vdW-DF2's also tested for a magnet, and the other methods have spin only where it found one. Wavenumbers are with the slab held still, so by the reduced mass the stretch of a bond to one of its atoms is too low, by up to about half where that atom is much the lighter. Reactants and products are each at their lowest found, and apart, from runs that aren't among those timed here. Atoms count as bonded within 1.22 times the sum of their covalent radii plus 0.1 Å, and hollows of different stacking aren't told apart.", "search": "The learned potential PET-MAD began 18 scans and 40 guesses with the bonds half made, and refined the lowest, which it also tried at 24 other places. Another learned potential climbed from 32 copies of the lowest tops. DFT tried 4 of the lowest paths, and a lower one may exist. Moves between sites and conformers are taken to be faster than the step. One calculator jumped between all these structures, which is the likely cause of any warning on its trajectory's energy.", "known_errors": ["Against 15 barriers of small molecules on Ru, Rh, Ir and NiAl, derived from measurements (three are those of functionals that match molecular beams, one of them RPBE), the mean absolute error was 0.41 eV (46% of the mean size) in rev-vdW-DF2, 0.50 (55%) in r²SCAN+rVV10, 0.35 (39%) in optB88-vdW and 0.16 (18%) in RPBE. On average rev-vdW-DF2 put the 7 from the gas 0.56 eV (77%) too low, the 5 splittings on the surface 0.29 eV (31%) too low and the 3 recombinations 0.28 eV (22%) too high. In rev-vdW-DF2, 29 differences between them of over 0.2 eV (0.87 on average) were 58% off, and 86% had the right sign. So rev-vdW-DF2 missed our pass mark (0.2 eV and 25%, with differences under 50% off and 85% right in sign). RPBE met it. Trends between faces are barely tested. No measured case had a halogen, a precursor or a large ligand, or was on Mo or a silicide.", "A random 162 steps were searched again on PET-MAD alone, about three times as hard and from another seed. In rev-vdW-DF2 its top was over 0.1 eV lower (about 14% of a typical barrier) in 24, and that much higher in 11. Only 10 of the lower ones were converged saddles that lead to the products, and those were at most 0.5 eV lower.", "As a test of the program alone, VASP made r²SCAN+rVV10 single points on the same structures for 1099 steps of smaller fragments without spin. Its barriers differed from our DFT code's by a mean 0.004 eV (0.6% of their mean size), and by at most 0.03."], "outcome": "The top is a saddle that was converged on DFT's forces, with a negative curvature along its mode. DFT relaxations from its two sides gave the structures before and after it. Those could stop at 0.05 eV/Å, so either may be a shelf and no true minimum.", "top_above_the_reactants_eV": {"rev-vdW-DF2": 1.33, "r²SCAN+rVV10": 1.5, "optB88-vdW": 1.42, "RPBE": 1.5, "range": "0.17 eV, 12% of their mean size (0.17 eV without RPBE)"}, "reaction_energy_eV": {"rev-vdW-DF2": 0.29, "r²SCAN+rVV10": 0.38, "optB88-vdW": 0.42, "RPBE": 0.5, "range": "0.21 eV, 53% of their mean size (0.13 eV without RPBE)", "signs": "agree"}, "rates": {"about": "By transition-state theory, at kT/h over the highest in free energy of the top and the two sides, with no tunnelling, diffusion or count of equivalent paths. Where two fragments meet, a constant is per site, and is to be multiplied by both coverages. The adsorbate's atoms vibrate harmonically on a rigid slab, with imaginary modes and those under 50 cm⁻¹ raised to that, which understates the entropy of what is loosely bound.", "°C": [200, 300, 400], "forward": {"rev-vdW-DF2_zero_point_change_to_the_top_eV": -0.02, "rev-vdW-DF2_prefactor_over_the_top_at_300_°C_per_s": "5.6e+11", "log10_rate_constant_per_s": {"rev-vdW-DF2": [-2.2, 0.2, 2.0], "r²SCAN+rVV10": [-3.9, -1.2, 0.7], "optB88-vdW": [-3.1, -0.5, 1.3], "RPBE": [-4.0, -1.2, 0.7], "range": [1.8, 1.4, 1.3], "range_without_RPBE": [1.7, 1.4, 1.3]}}, "backward": {"rev-vdW-DF2_zero_point_change_to_the_top_eV": 0.0, "rev-vdW-DF2_prefactor_over_the_top_at_300_°C_per_s": "4.2e+12", "log10_rate_constant_per_s": {"rev-vdW-DF2": [1.6, 3.5, 4.9], "r²SCAN+rVV10": [0.7, 2.8, 4.3], "optB88-vdW": [2.0, 3.8, 5.2], "RPBE": [1.9, 3.8, 5.1], "range": [1.3, 1.0, 0.9], "range_without_RPBE": [1.3, 1.0, 0.9]}}}, "in_rev-vdW-DF2": {"apart": {"SiHCH3*": "Si to 2 Si and 1 Ti", "CH3*": "C to 1 Si", "SiH*": "Si to 3 Si and 2 Ti"}, "along_the_path": {"before": {"eV_against_the_top_on_the_structures_mesh": -0.75, "parting_C1–Si5_Å": 1.91, "bonded": "Si to 2 Si and 2 Ti"}, "top": {"eV_against_the_top_on_the_structures_mesh": 0.0, "parting_C1–Si5_Å": 2.19, "bonded": "C to 1 Si; Si to 3 Si and 2 Ti"}, "after": {"eV_against_the_top_on_the_structures_mesh": -0.85, "parting_C1–Si5_Å": 3.22, "bonded": "C to 1 Si; Si to 3 Si and 2 Ti"}}, "at_the_top": {"bonds_to_the_slab_Å": {"C1–Si(s)": [2.27], "Si5–Si(s)": [2.44, 2.46, 2.81], "Si5–Ti(s)": [2.58, 2.8]}, "own_bonds_Å": {"C1–H2": 1.1, "C1–H3": 1.1, "C1–H4": 1.1, "C1–Si5": 2.19, "Si5–H6": 1.5}, "bader_charge_e": -0.4, "bader_charges_e": {"C1": -0.63, "H2": 0.03, "H3": 0.04, "H4": 0.03, "Si5": 0.74, "H6": -0.61}, "work_function_eV": {"clean": 4.68, "with_it": 4.42}, "d_band_centre_of_the_bonded_atoms_when_clean_eV": 1.08, "largest_move_of_a_slab_atom_Å": 0.42, "wavenumbers_cm-1": "245i 137 158 230 259 280 349 495 617 699 819 1181 1371 1381 2056 2907 2965 3027", "structure_Å": "C1 0.00 0.00 1.94; H2 -0.96 0.27 2.42; H3 0.63 0.91 1.94; H4 0.56 -0.73 2.56; Si5 -0.74 -1.63 0.68; H6 -1.44 -2.09 1.93; Si(s) 0.24 0.37 -0.28; Ti(s) -1.47 -1.12 -1.74; Ti(s) 1.48 -1.90 -1.00; Si(s) -2.39 -3.39 -0.77; Si(s) 0.10 -3.86 0.06"}}, "run_times": ["a search for a fragment's poses with the learned potential PET-MAD (78 atoms): 165 s on 16 vCPUs (AMD EPYC).", "a search for a step's saddles with the learned potential PET-MAD (78 atoms): 510 s on 16 vCPUs (AMD EPYC).", "rev-vdW-DF2 search for a saddle and its ends in our DFT code, with the learned potential PET-MAD choosing the steps, 2 runs (78 atoms): 513 to 794 s each on 16 vCPUs (AMD EPYC).", "rev-vdW-DF2 relaxation of a slab in our DFT code (72 atoms): 25 s on 16 vCPUs (AMD EPYC).", "rev-vdW-DF2 single point on a slab in our DFT code, with a search for lower electronic states, 3 runs (72 to 78 atoms): 15 to 296 s each on 16 vCPUs (AMD EPYC).", "r²SCAN+rVV10 single point on a slab in our DFT code, with a search for lower electronic states, 2 runs (72 to 78 atoms): 68 to 134 s each on 16 vCPUs (AMD EPYC).", "optB88-vdW single point on a slab in our DFT code, with a search for lower electronic states, 2 runs (72 to 78 atoms): 23 to 43 s each on 16 vCPUs (AMD EPYC).", "RPBE single point on a slab in our DFT code, with a search for lower electronic states, 2 runs (72 to 78 atoms): 28 to 31 s each on 16 vCPUs (AMD EPYC).", "searches for saddles and their ends with a learned potential, and not DFT (78 atoms): 20 s on one shared H100.", "rev-vdW-DF2 force constants of an adsorbate by finite differences in our DFT code (78 atoms): 446 s on 16 vCPUs (AMD EPYC)."]}